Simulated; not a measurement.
{"material": "amorphous SiO₂/largely crystalline HfO₂ with an oxide layer of 50% Ga and 50% Ti", "family": "dipole layers between amorphous silica and largely crystalline hafnia", "design": {"dopant": "Ga", "codopant": "Ti", "share": 50}, "added_cations_1e14_per_cm2": {"Ga": 3.63, "Ti": 3.63}, "method": "Learned potentials made this structure. NEP89 quenched the two films, and PET-MAD relaxed them, and then, with every mass set to 25 u, melted the middle of the stack at 5000 K, held it at 3200 K for 4.5 ps, cooled it to 1400 K in 9 ps and then to 100 K, and relaxed it. r²SCAN at 500 eV (PAW, Γ point, dipole correction) then relaxed it for up to 12 steps, towards 0.12 eV/Å. Atoms tagged 0 stayed where the potentials put them, and those tagged 2 moved as one body. The undoped stacks' and crystalline oxides' values were calculated beforehand in the DFT code, with the same PAW files. A threshold shift is the vacuum step of a blank, which is the same stack with a layer of HfO₂, less this stack's.", "check_against_measurements": "This method missed its check: for six elements, differences between mean shifts were 0.32 V off, where 0.25 was allowed and predicting no change gives 0.44. That supports a large change's direction, and not its size. The other quantities are unchecked. No measured shift was compared for Ga. Measured with Ti alone, in other stacks: about +0.25 V for 1 nm of its oxide (Maeng et al., Applied Physics Letters 96, 082905, 2010).", "limits": "There is no silicon channel, gate metal or fixed charge, and the layer was put at the interface by hand. The potentials have no explicit long-range electrostatics. PET-MAD's energies favour large dipoles more than r²SCAN's do, so it probably exaggerates differences between layers. The slab's free faces can set its gap. The melt's height is fixed by an assumed volume for each oxide, which the added thickness mostly repeats.", "note": "This is one small glass. Its step scatters from glass to glass by 0.6 to 1.2 V, depending on the layer, so only the mean of many is a prediction. A state's shares are as the DFT code divides it among the atoms, and another division would give other shares.", "zero_of_the_shifts": "The blank only adds HfO₂ to HfO₂, which should shift nothing, yet its vacuum step lies 0.26 ± 0.05 V from that of the stack with no layer, for an unknown cause. So the zero of these shifts is unsure by about that much, and those from the blank were mostly more negative than the measured ones.", "threshold_shift_of_all_cells_V": {"mean": 0.102, "standard_error": 0.063, "cells": 127, "mean_from_the_stack_with_no_layer": 0.364}, "r2SCAN": {"vacuum_step_hafnia_less_silica_eV": -1.314, "slab_gap_eV": 3.659, "highest_filled_state_shares": {"Si": 0.0, "O": 0.94, "Hf": 0.06, "Ga": 0.0, "Ti": 0.0}, "lowest_empty_state_shares": {"Si": 0.01, "O": 0.25, "Hf": 0.01, "Ga": 0.02, "Ti": 0.71}, "threshold_shift_V": -0.313, "largest_force_left_eV_per_angstrom": 0.111, "dopants": {"Ga": {"effective_coordination_number": 3.82, "oxygen_bond_angstrom": 1.847, "share_of_its_oxygens_on_Si": 0.08, "share_of_its_oxygens_on_Hf": 0.62}, "Ti": {"effective_coordination_number": 4.09, "oxygen_bond_angstrom": 1.836, "share_of_its_oxygens_on_Si": 0.27, "share_of_its_oxygens_on_Hf": 0.47}}, "Si_O_Si_bridges": 45, "oxygens_on_one_Si": 6, "O_O_bonds": 0}, "structure_from_the_learned_potentials": {"cell_angstrom": [10.5, 10.5, 29.0], "elements": "Si Si O O Si O O Si O Si Si Si O O O O Si Si O O O O Si O O O O O Si O Si O O O O O Si O Si O Si O O O O O O O O O Si O Si Si Si Si O Si O O O O O Si Si O O O O O O Si O O O O O O Hf O O O O O Hf O O Hf O Hf O O Hf O O O Hf Hf O Hf Hf O O Hf O O O O Hf Hf O Hf Hf Hf O O O O Hf O O O O O O O Hf O Hf Hf O O Hf O O O O Hf Hf Hf O Hf O O Ga O O O Ga O Ti O O Ga O O Ti Ga O O Ti O Ti O O O", "tags": "1001111011100101110100101010010110101001110001111110100011100001001110101122122121122222211111211212222112122221212111122211111121222121212111221111111111111111111111", "positions_angstrom": [[6.774, 3.584, 12.243], [10.06, 7.42, 6.341], [2.42, 7.739, 7.479], [3.671, 8.077, 9.779], [10.313, 0.186, 13.402], [0.561, 3.28, 9.553], [6.152, 5.771, 10.07], [6.4, 3.985, 6.887], [5.248, 0.045, 10.546], [2.383, 2.067, 12.869], [7.65, 0.844, 12.438], [7.18, 6.887, 6.035], [9.618, 8.591, 7.393], [3.815, 1.336, 12.602], [2.889, 2.609, 8.403], [0.627, 9.866, 10.058], [0.7, 3.879, 11.046], [7.409, 4.81, 9.616], [6.654, 5.325, 5.945], [9.942, 7.794, 10.308], [2.307, 5.9, 5.684], [6.117, 7.909, 5.304], [4.89, 5.308, 11.014], [0.992, 3.598, 6.878], [4.046, 4.326, 10.048], [8.722, 7.001, 5.475], [9.19, 6.378, 12.246], [6.251, 1.048, 8.451], [8.091, 9.01, 7.758], [5.361, 4.362, 12.238], [3.432, 8.661, 8.33], [2.647, 0.738, 10.541], [1.241, 0.973, 13.249], [0.709, 1.144, 8.325], [7.365, 3.614, 10.728], [4.889, 4.062, 7.457], [9.799, 6.271, 10.735], [2.571, 5.163, 8.158], [4.986, 8.916, 5.929], [1.726, 7.856, 11.544], [1.687, 0.265, 9.302], [10.353, 9.323, 12.533], [0.806, 8.001, 5.437], [0.138, 6.085, 7.102], [6.625, 2.439, 6.306], [7.121, 10.042, 13.232], [7.656, 0.798, 10.828], [7.041, 0.564, 16.023], [9.978, 3.725, 12.107], [8.792, 5.59, 9.706], [3.312, 7.889, 11.337], [2.778, 10.134, 8.322], [0.424, 8.734, 11.16], [1.266, 2.675, 8.212], [3.678, 4.028, 8.524], [6.469, 0.862, 6.826], [4.064, 6.513, 11.709], [3.916, 0.207, 11.432], [0.727, 5.484, 10.752], [7.447, 4.266, 8.086], [7.717, 10.283, 6.77], [4.834, 8.659, 7.535], [3.55, 8.438, 5.242], [6.657, 0.174, 9.751], [1.484, 5.181, 6.932], [7.299, 7.582, 7.52], [1.991, 3.194, 11.773], [7.529, 9.406, 9.224], [9.187, 1.158, 12.788], [5.354, 0.035, 5.902], [3.765, 9.237, 12.116], [2.321, 7.546, 5.864], [0.538, 1.553, 16.741], [7.77, 6.011, 17.871], [3.67, 4.395, 23.706], [6.115, 7.889, 23.754], [8.035, 0.893, 20.067], [6.435, 6.137, 21.942], [7.552, 0.889, 22.222], [5.307, 0.768, 19.909], [3.714, 6.134, 21.746], [8.28, 2.294, 17.886], [4.86, 5.942, 17.775], [8.968, 9.637, 21.745], [7.552, 4.388, 22.228], [8.922, 7.89, 23.703], [3.668, 0.89, 23.697], [2.303, 7.886, 22.224], [6.11, 0.885, 23.747], [1.443, 4.126, 18.416], [2.709, 0.928, 20.124], [2.866, 2.605, 18.097], [9.087, 9.476, 19.654], [2.514, 7.81, 20.1], [8.916, 0.891, 23.698], [8.322, 10.086, 17.901], [1.268, 7.988, 18.439], [10.216, 6.137, 23.331], [10.38, 7.769, 19.93], [2.303, 4.388, 22.228], [4.968, 9.635, 23.326], [6.434, 2.639, 21.94], [1.188, 9.638, 21.944], [6.323, 4.589, 18.206], [5.038, 4.458, 19.845], [6.114, 4.384, 23.758], [10.158, 4.652, 19.132], [8.962, 2.642, 21.746], [4.965, 6.136, 23.334], [2.3, 0.889, 22.226], [3.713, 2.645, 21.747], [8.992, 6.303, 19.49], [7.555, 7.887, 22.228], [4.181, 2.554, 19.695], [1.184, 6.137, 21.937], [10.057, 7.174, 17.549], [8.864, 2.549, 15.23], [7.832, 7.951, 20.05], [9.09, 2.808, 19.616], [8.92, 4.395, 23.704], [3.716, 9.635, 21.741], [1.183, 2.638, 21.936], [0.458, 2.275, 19.23], [5.06, 7.762, 19.799], [3.7, 5.618, 14.977], [2.896, 0.666, 16.326], [1.684, 0.829, 18.35], [1.592, 4.056, 16.347], [10.215, 9.637, 23.333], [3.875, 6.172, 19.652], [0.865, 7.885, 23.754], [0.859, 0.889, 23.755], [4.965, 2.638, 23.333], [2.523, 4.351, 20.097], [0.863, 4.385, 23.754], [7.759, 4.42, 19.976], [3.672, 7.888, 23.696], [4.228, 9.509, 19.726], [10.214, 2.638, 23.331], [9.13, 0.937, 16.378], [5.679, 2.605, 18.249], [6.658, 0.82, 18.27], [6.439, 9.636, 21.934], [8.962, 6.139, 21.745], [2.189, 4.765, 14.682], [9.894, 10.324, 14.91], [2.794, 8.053, 16.468], [4.956, 9.287, 15.119], [3.587, 6.404, 16.545], [2.566, 2.914, 14.269], [7.81, 3.958, 15.189], [6.672, 2.091, 12.825], [8.969, 5.419, 15.265], [8.634, 6.876, 16.418], [7.682, 4.357, 13.349], [7.662, 8.139, 15.569], [9.655, 5.078, 13.358], [2.041, 2.264, 15.929], [2.283, 6.07, 18.124], [6.436, 4.148, 16.237], [3.843, 9.609, 16.501], [0.829, 5.433, 13.773], [6.75, 9.566, 14.983], [5.212, 9.884, 17.786], [0.305, 9.876, 18.596], [2.764, 9.556, 18.323]]}, "structure_after_r2SCAN": {"cell_angstrom": [10.5, 10.5, 29.0], "elements": "Si Si O O Si O O Si O Si Si Si O O O O Si Si O O O O Si O O O O O Si O Si O O O O O Si O Si O Si O O O O O O O O O Si O Si Si Si Si O Si O O O O O Si Si O O O O O O Si O O O O O O Hf O O O O O Hf O O Hf O Hf O O Hf O O O Hf Hf O Hf Hf O O Hf O O O O Hf Hf O Hf Hf Hf O O O O Hf O O O O O O O Hf O Hf Hf O O Hf O O O O Hf Hf Hf O Hf O O Ga O O O Ga O Ti O O Ga O O Ti Ga O O Ti O Ti O O O", "tags": "1001111011100101110100101010010110101001110001111110100011100001001110101122122121122222211111211212222112122221212111122211111121222121212111221111111111111111111111", "positions_angstrom": [[6.892, 3.612, 12.299], [10.06, 7.42, 6.341], [2.42, 7.739, 7.479], [3.66, 8.074, 9.778], [10.394, 0.261, 13.45], [0.635, 3.264, 9.602], [6.211, 5.76, 10.068], [6.4, 3.985, 6.887], [5.262, 0.062, 10.544], [2.479, 2.118, 12.946], [7.724, 0.852, 12.493], [7.18, 6.887, 6.035], [9.618, 8.591, 7.393], [3.873, 1.347, 12.611], [2.889, 2.609, 8.403], [0.67, 9.846, 10.079], [0.808, 3.886, 11.086], [7.474, 4.805, 9.627], [6.654, 5.325, 5.945], [9.95, 7.803, 10.409], [2.307, 5.9, 5.684], [6.117, 7.909, 5.304], [4.952, 5.302, 11.015], [0.992, 3.598, 6.878], [4.092, 4.328, 10.044], [8.722, 7.001, 5.475], [9.332, 6.334, 12.329], [6.251, 1.048, 8.451], [8.091, 9.01, 7.758], [5.476, 4.395, 12.253], [3.432, 8.661, 8.33], [2.666, 0.756, 10.541], [1.32, 1.04, 13.29], [0.709, 1.144, 8.325], [7.476, 3.638, 10.776], [4.889, 4.062, 7.457], [9.867, 6.26, 10.786], [2.571, 5.163, 8.158], [4.986, 8.916, 5.929], [1.757, 7.844, 11.589], [1.698, 0.271, 9.311], [10.444, 9.386, 12.594], [0.806, 8.001, 5.437], [0.138, 6.085, 7.102], [6.625, 2.439, 6.306], [7.282, 10.084, 13.384], [7.679, 0.751, 10.878], [7.359, 0.576, 16.261], [10.108, 3.729, 12.168], [8.859, 5.59, 9.741], [3.34, 7.885, 11.344], [2.778, 10.134, 8.322], [0.464, 8.749, 11.22], [1.266, 2.675, 8.212], [3.678, 4.028, 8.524], [6.469, 0.862, 6.826], [4.118, 6.513, 11.696], [3.933, 0.226, 11.432], [0.804, 5.488, 10.764], [7.447, 4.266, 8.086], [7.717, 10.283, 6.77], [4.834, 8.659, 7.535], [3.55, 8.438, 5.242], [6.676, 0.183, 9.767], [1.484, 5.181, 6.932], [7.299, 7.582, 7.52], [2.109, 3.242, 11.839], [7.536, 9.414, 9.221], [9.262, 1.213, 12.813], [5.354, 0.035, 5.902], [3.793, 9.247, 12.103], [2.321, 7.546, 5.864], [0.889, 1.444, 16.928], [8.161, 5.998, 18.076], [4.094, 4.412, 23.964], [6.539, 7.906, 24.012], [8.434, 0.912, 20.325], [6.859, 6.154, 22.2], [7.976, 0.906, 22.48], [5.701, 0.778, 20.174], [4.138, 6.151, 22.004], [8.642, 2.339, 18.132], [5.221, 5.927, 18.0], [9.392, 9.654, 22.003], [7.976, 4.405, 22.486], [9.346, 7.907, 23.961], [4.093, 0.907, 23.955], [2.727, 7.903, 22.482], [6.534, 0.902, 24.005], [1.831, 4.131, 18.682], [3.101, 0.934, 20.374], [3.256, 2.621, 18.372], [9.48, 9.5, 19.897], [2.908, 7.835, 20.338], [9.34, 0.908, 23.956], [8.744, 10.156, 18.142], [1.655, 8.006, 18.672], [10.64, 6.154, 23.589], [10.772, 7.742, 20.146], [2.727, 4.406, 22.486], [5.392, 9.652, 23.584], [6.858, 2.656, 22.198], [1.612, 9.655, 22.202], [6.704, 4.585, 18.442], [5.442, 4.483, 20.09], [6.538, 4.401, 24.016], [10.551, 4.665, 19.395], [9.386, 2.66, 22.004], [5.389, 6.153, 23.592], [2.724, 0.906, 22.484], [4.137, 2.662, 22.005], [9.373, 6.313, 19.718], [7.979, 7.904, 22.485], [4.572, 2.572, 19.954], [1.608, 6.154, 22.195], [10.43, 7.207, 17.74], [9.143, 2.657, 15.442], [8.239, 7.966, 20.295], [9.474, 2.829, 19.859], [9.344, 4.412, 23.962], [4.14, 9.652, 21.999], [1.607, 2.655, 22.194], [0.836, 2.295, 19.437], [5.445, 7.784, 20.039], [3.885, 5.594, 15.204], [3.312, 0.711, 16.538], [2.071, 0.854, 18.592], [1.893, 3.981, 16.586], [10.639, 9.654, 23.591], [4.274, 6.192, 19.898], [1.289, 7.902, 24.012], [1.283, 0.906, 24.013], [5.389, 2.655, 23.59], [2.922, 4.368, 20.355], [1.287, 4.402, 24.012], [8.151, 4.438, 20.222], [4.096, 7.905, 23.954], [4.596, 9.528, 19.968], [10.638, 2.655, 23.588], [9.43, 1.019, 16.554], [6.06, 2.61, 18.509], [7.032, 0.831, 18.528], [6.863, 9.653, 22.192], [9.386, 6.156, 22.003], [2.358, 4.759, 14.918], [10.014, 10.437, 14.977], [3.181, 8.054, 16.734], [5.336, 9.261, 15.38], [3.922, 6.379, 16.781], [2.708, 2.909, 14.379], [7.991, 4.001, 15.316], [6.742, 2.106, 12.844], [9.123, 5.47, 15.365], [8.986, 6.894, 16.62], [7.817, 4.326, 13.444], [8.05, 8.196, 15.78], [9.824, 5.05, 13.451], [2.345, 2.213, 16.077], [2.656, 6.065, 18.366], [6.706, 4.15, 16.468], [4.222, 9.621, 16.751], [1.001, 5.351, 13.933], [7.106, 9.6, 15.179], [5.581, 9.902, 18.047], [0.726, 9.89, 18.933], [3.142, 9.587, 18.546]]}, "run_times": ["melt and quench of 2 cells with the learned potential PET-MAD, 64 runs (166 atoms): 3,446 to 5,649 s each on 4 vCPUs (AMD EPYC).", "r²SCAN relaxation, 128 runs (166 atoms): 92 to 744 s each on 16 vCPUs (AMD EPYC, Intel Xeon).", "HSE06 single point, 4 runs (166 atoms): 446 to 1,304 s each on 16 vCPUs (AMD EPYC, Intel Xeon)."]}